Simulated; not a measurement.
{"series": "A molecule breaks one of a surface atom's bonds (the etchant: Cl₂; the proton's relay: none; the surface: Si(100)-(2×1), with one F on each dimer atom; the site: 1; the atom's end groups at first: F; the kind of bond: one to the solid; the earlier steps' gas: F₂)", "what_changes": "the number of earlier steps on that atom", "about": "These values are gathered from the members' own records, and the series may have further members that aren't given here. A pair of members is compared in the methods that have both. The methods disagree on it if two put it in opposite orders, each by more than any stated margin, and it's otherwise too close to tell if one is within that margin. Signs are counted likewise. A percentage is null where the mean size is within the margin. Agreement between methods doesn't show that they're right.", "quantities": [{"quantity": "the barrier from the lowest earlier minimum on the surface to the saddle, in eV", "methods_and_checks": [{"for": ["0, (*Si)₂(*SiF)SiF, bond to *SiF (a dimer bond)", "1, (*Si)₂SiF₂, bond to *Si (a back bond)"], "about": "Plane-wave PAW DFT on slabs in VASP 6.6.1, with no zero-point terms. A learned potential proposed the structures, r²SCAN+rVV10 converged them, and any other method is a single point on those. Where 17 saddles from the same search were set against experiments, mostly for small molecules on silicon and metals, r²SCAN+rVV10's energy from the gas was off by 0.38 eV on average (70% of their mean size), and too low in 16. Against seven measured activation energies of eliminations from silanes, halodisilanes and germanes in the gas, r²SCAN+rVV10 with zero-point terms was off by 0.18 eV on average (8%), and missed our mark on the changes between like reactions (0.28 eV off, or about 100% of their mean size). On those molecules ωB97M-V (7%) and CCSD(T) (5%) met our marks. The highest step of one atom's removal didn't predict the measured activation energies of eight whole etches of Si and SiO₂, and missed our mark. Three of those, all by halogens or their atoms, had a stage for which no path to a stable product was found, and the other five were off by 0.8 eV on average (about 80%). These checks, and any counts of repeated searches, are from calculations in our DFT code, another code. The quickest 26 of 28 steps that were searched afresh in both codes had the same sort of outcome, though in one a search found only a part of the path. Their r²SCAN+rVV10 barriers and other energies differed by a mean 0.018 eV (under 2%), and by at most 0.05 eV but for two reaction energies (0.13 and 0.28 eV), whose searches probably found different products. The other 2 weren't compared. RPBE has no dispersion term, so can put a state that dispersion binds, as it does a large adsorbed molecule, far too high. The methods' agreement is therefore also counted without it. A value “on a cluster” is a hybrid's on the slab, corrected to the named method on a cluster that is cut from it, and so isn't independent of that hybrid's."}, {"for": ["2, (*Si)SiF₃, bond to *Si (a back bond)"], "about": "Plane-wave PAW DFT on slabs in VASP 6.6.1, with no zero-point terms. A learned potential proposed the structures, r²SCAN+rVV10 converged them, and any other method is a single point on those. Where 17 saddles from the same search were set against experiments, mostly for small molecules on silicon and metals, r²SCAN+rVV10's energy from the gas was off by 0.38 eV on average (70% of their mean size), and too low in 16. Against seven measured activation energies of eliminations from silanes, halodisilanes and germanes in the gas, r²SCAN+rVV10 with zero-point terms was off by 0.18 eV on average (8%), and missed our mark on the changes between like reactions (0.28 eV off, or about 100% of their mean size). On those molecules ωB97M-V (7%) and CCSD(T) (5%) met our marks. The highest step of one atom's removal didn't predict the measured activation energies of eight whole etches of Si and SiO₂, and missed our mark. Three of those, all by halogens or their atoms, had a stage for which no path to a stable product was found, and the other five were off by 0.8 eV on average (about 80%). These checks, and any counts of repeated searches, are from calculations in our DFT code, another code. The quickest 26 of 28 steps that were searched afresh in both codes had the same sort of outcome, though in one a search found only a part of the path. Their r²SCAN+rVV10 barriers and other energies differed by a mean 0.018 eV (under 2%), and by at most 0.05 eV but for two reaction energies (0.13 and 0.28 eV), whose searches probably found different products. The other 2 weren't compared. RPBE has no dispersion term, so can put a state that dispersion binds, as it does a large adsorbed molecule, far too high. The methods' agreement is therefore also counted without it."}], "members": [{"member": "0, (*Si)₂(*SiF)SiF, bond to *SiF (a dimer bond)", "note": "Its own record lists a doubt. Its path was found by leading the etchant in along one line, and a free one may react elsewhere first. Its molecule's second half binds only later, and may well land elsewhere.", "r²SCAN+rVV10": 0.34, "HSE06-D3(BJ)": 0.54, "rev-vdW-DF2": 0.25, "RPBE": 0.53, "ωB97M-V on a cluster": 0.8}, {"member": "1, (*Si)₂SiF₂, bond to *Si (a back bond)", "note": "Its own record lists a doubt. A search for the etchant's first reaction there has a record of its own. Its path was found by leading the etchant in along one line, and a free one may react elsewhere first. Its molecule's second half binds only later, and may well land elsewhere.", "r²SCAN+rVV10": 0.57, "CCSD(T) on a cluster": 1.16, "HSE06-D3(BJ)": 0.87, "rev-vdW-DF2": 0.46, "RPBE": 0.76, "ωB97M-V on a cluster": 1.31}, {"member": "2, (*Si)SiF₃, bond to *Si (a back bond)", "note": "No path was found. A search for the etchant's first reaction there has a record of its own. Earlier steps left its group in a pit, and the value includes the relief of any strain there."}], "agreement": {"margin": 0.03, "all methods but RPBE and ωB97M-V on a cluster and CCSD(T) on a cluster": {"on_each_member's_sign": {"agree": 2, "disagree": 0}, "on_each_pair's_order": {"agree": 1, "disagree": 0}}, "all methods": {"on_each_member's_sign": {"agree": 2, "disagree": 0}, "on_each_pair's_order": {"agree": 1, "disagree": 0}}, "HSE06-D3(BJ) against r²SCAN+rVV10": {"on_each_member's_sign": {"agree": 2, "disagree": 0}, "on_each_pair's_order": {"agree": 1, "disagree": 0}, "mean_difference": 0.25, "mean_absolute_difference_as_percent_of_the_mean_size": 54.9, "mean_absolute_difference_in_changes_between_members_as_percent_of_their_mean_size": 43.5}, "rev-vdW-DF2 against r²SCAN+rVV10": {"on_each_member's_sign": {"agree": 2, "disagree": 0}, "on_each_pair's_order": {"agree": 1, "disagree": 0}, "mean_difference": -0.1, "mean_absolute_difference_as_percent_of_the_mean_size": 22.0, "mean_absolute_difference_in_changes_between_members_as_percent_of_their_mean_size": 8.7}, "RPBE against r²SCAN+rVV10": {"on_each_member's_sign": {"agree": 2, "disagree": 0}, "on_each_pair's_order": {"agree": 1, "disagree": 0}, "mean_difference": 0.19, "mean_absolute_difference_as_percent_of_the_mean_size": 41.8, "mean_absolute_difference_in_changes_between_members_as_percent_of_their_mean_size": 0.0}, "ωB97M-V on a cluster against r²SCAN+rVV10": {"on_each_member's_sign": {"agree": 2, "disagree": 0}, "on_each_pair's_order": {"agree": 1, "disagree": 0}, "mean_difference": 0.6, "mean_absolute_difference_as_percent_of_the_mean_size": 131.9, "mean_absolute_difference_in_changes_between_members_as_percent_of_their_mean_size": 121.7}}}, {"quantity": "the largest rise on the whole way from the reactants to the products, any desorption included, in eV", "methods_and_checks": [{"for": ["0, (*Si)₂(*SiF)SiF, bond to *SiF (a dimer bond)", "1, (*Si)₂SiF₂, bond to *Si (a back bond)"], "about": "Plane-wave PAW DFT on slabs in VASP 6.6.1, with no zero-point terms. A learned potential proposed the structures, r²SCAN+rVV10 converged them, and any other method is a single point on those. Where 17 saddles from the same search were set against experiments, mostly for small molecules on silicon and metals, r²SCAN+rVV10's energy from the gas was off by 0.38 eV on average (70% of their mean size), and too low in 16. Against seven measured activation energies of eliminations from silanes, halodisilanes and germanes in the gas, r²SCAN+rVV10 with zero-point terms was off by 0.18 eV on average (8%), and missed our mark on the changes between like reactions (0.28 eV off, or about 100% of their mean size). On those molecules ωB97M-V (7%) and CCSD(T) (5%) met our marks. The highest step of one atom's removal didn't predict the measured activation energies of eight whole etches of Si and SiO₂, and missed our mark. Three of those, all by halogens or their atoms, had a stage for which no path to a stable product was found, and the other five were off by 0.8 eV on average (about 80%). These checks, and any counts of repeated searches, are from calculations in our DFT code, another code. The quickest 26 of 28 steps that were searched afresh in both codes had the same sort of outcome, though in one a search found only a part of the path. Their r²SCAN+rVV10 barriers and other energies differed by a mean 0.018 eV (under 2%), and by at most 0.05 eV but for two reaction energies (0.13 and 0.28 eV), whose searches probably found different products. The other 2 weren't compared. RPBE has no dispersion term, so can put a state that dispersion binds, as it does a large adsorbed molecule, far too high. The methods' agreement is therefore also counted without it. A value “on a cluster” is a hybrid's on the slab, corrected to the named method on a cluster that is cut from it, and so isn't independent of that hybrid's."}, {"for": ["2, (*Si)SiF₃, bond to *Si (a back bond)"], "about": "Plane-wave PAW DFT on slabs in VASP 6.6.1, with no zero-point terms. A learned potential proposed the structures, r²SCAN+rVV10 converged them, and any other method is a single point on those. Where 17 saddles from the same search were set against experiments, mostly for small molecules on silicon and metals, r²SCAN+rVV10's energy from the gas was off by 0.38 eV on average (70% of their mean size), and too low in 16. Against seven measured activation energies of eliminations from silanes, halodisilanes and germanes in the gas, r²SCAN+rVV10 with zero-point terms was off by 0.18 eV on average (8%), and missed our mark on the changes between like reactions (0.28 eV off, or about 100% of their mean size). On those molecules ωB97M-V (7%) and CCSD(T) (5%) met our marks. The highest step of one atom's removal didn't predict the measured activation energies of eight whole etches of Si and SiO₂, and missed our mark. Three of those, all by halogens or their atoms, had a stage for which no path to a stable product was found, and the other five were off by 0.8 eV on average (about 80%). These checks, and any counts of repeated searches, are from calculations in our DFT code, another code. The quickest 26 of 28 steps that were searched afresh in both codes had the same sort of outcome, though in one a search found only a part of the path. Their r²SCAN+rVV10 barriers and other energies differed by a mean 0.018 eV (under 2%), and by at most 0.05 eV but for two reaction energies (0.13 and 0.28 eV), whose searches probably found different products. The other 2 weren't compared. RPBE has no dispersion term, so can put a state that dispersion binds, as it does a large adsorbed molecule, far too high. The methods' agreement is therefore also counted without it."}], "members": [{"member": "0, (*Si)₂(*SiF)SiF, bond to *SiF (a dimer bond)", "note": "Its own record lists a doubt. Its path was found by leading the etchant in along one line, and a free one may react elsewhere first. Its molecule's second half binds only later, and may well land elsewhere.", "r²SCAN+rVV10": 0.34, "HSE06-D3(BJ)": 0.54, "rev-vdW-DF2": 0.25, "RPBE": 0.71, "ωB97M-V on a cluster": 0.8}, {"member": "1, (*Si)₂SiF₂, bond to *Si (a back bond)", "note": "Its own record lists a doubt. A search for the etchant's first reaction there has a record of its own. Its path was found by leading the etchant in along one line, and a free one may react elsewhere first. Its molecule's second half binds only later, and may well land elsewhere.", "r²SCAN+rVV10": 0.57, "CCSD(T) on a cluster": 1.16, "HSE06-D3(BJ)": 0.87, "rev-vdW-DF2": 0.46, "RPBE": 0.93, "ωB97M-V on a cluster": 1.31}, {"member": "2, (*Si)SiF₃, bond to *Si (a back bond)", "note": "No path was found. A search for the etchant's first reaction there has a record of its own. Earlier steps left its group in a pit, and the value includes the relief of any strain there."}], "agreement": {"margin": 0.03, "all methods but RPBE and ωB97M-V on a cluster and CCSD(T) on a cluster": {"on_each_member's_sign": {"agree": 2, "disagree": 0}, "on_each_pair's_order": {"agree": 1, "disagree": 0}}, "all methods": {"on_each_member's_sign": {"agree": 2, "disagree": 0}, "on_each_pair's_order": {"agree": 1, "disagree": 0}}, "HSE06-D3(BJ) against r²SCAN+rVV10": {"on_each_member's_sign": {"agree": 2, "disagree": 0}, "on_each_pair's_order": {"agree": 1, "disagree": 0}, "mean_difference": 0.25, "mean_absolute_difference_as_percent_of_the_mean_size": 54.9, "mean_absolute_difference_in_changes_between_members_as_percent_of_their_mean_size": 43.5}, "rev-vdW-DF2 against r²SCAN+rVV10": {"on_each_member's_sign": {"agree": 2, "disagree": 0}, "on_each_pair's_order": {"agree": 1, "disagree": 0}, "mean_difference": -0.1, "mean_absolute_difference_as_percent_of_the_mean_size": 22.0, "mean_absolute_difference_in_changes_between_members_as_percent_of_their_mean_size": 8.7}, "RPBE against r²SCAN+rVV10": {"on_each_member's_sign": {"agree": 2, "disagree": 0}, "on_each_pair's_order": {"agree": 1, "disagree": 0}, "mean_difference": 0.365, "mean_absolute_difference_as_percent_of_the_mean_size": 80.2, "mean_absolute_difference_in_changes_between_members_as_percent_of_their_mean_size": 4.3}, "ωB97M-V on a cluster against r²SCAN+rVV10": {"on_each_member's_sign": {"agree": 2, "disagree": 0}, "on_each_pair's_order": {"agree": 1, "disagree": 0}, "mean_difference": 0.6, "mean_absolute_difference_as_percent_of_the_mean_size": 131.9, "mean_absolute_difference_in_changes_between_members_as_percent_of_their_mean_size": 121.7}}}, {"quantity": "the saddle's energy from the gas, in eV", "methods_and_checks": [{"for": ["0, (*Si)₂(*SiF)SiF, bond to *SiF (a dimer bond)", "1, (*Si)₂SiF₂, bond to *Si (a back bond)"], "about": "Plane-wave PAW DFT on slabs in VASP 6.6.1, with no zero-point terms. A learned potential proposed the structures, r²SCAN+rVV10 converged them, and any other method is a single point on those. Where 17 saddles from the same search were set against experiments, mostly for small molecules on silicon and metals, r²SCAN+rVV10's energy from the gas was off by 0.38 eV on average (70% of their mean size), and too low in 16. Against seven measured activation energies of eliminations from silanes, halodisilanes and germanes in the gas, r²SCAN+rVV10 with zero-point terms was off by 0.18 eV on average (8%), and missed our mark on the changes between like reactions (0.28 eV off, or about 100% of their mean size). On those molecules ωB97M-V (7%) and CCSD(T) (5%) met our marks. The highest step of one atom's removal didn't predict the measured activation energies of eight whole etches of Si and SiO₂, and missed our mark. Three of those, all by halogens or their atoms, had a stage for which no path to a stable product was found, and the other five were off by 0.8 eV on average (about 80%). These checks, and any counts of repeated searches, are from calculations in our DFT code, another code. The quickest 26 of 28 steps that were searched afresh in both codes had the same sort of outcome, though in one a search found only a part of the path. Their r²SCAN+rVV10 barriers and other energies differed by a mean 0.018 eV (under 2%), and by at most 0.05 eV but for two reaction energies (0.13 and 0.28 eV), whose searches probably found different products. The other 2 weren't compared. RPBE has no dispersion term, so can put a state that dispersion binds, as it does a large adsorbed molecule, far too high. The methods' agreement is therefore also counted without it. A value “on a cluster” is a hybrid's on the slab, corrected to the named method on a cluster that is cut from it, and so isn't independent of that hybrid's."}, {"for": ["2, (*Si)SiF₃, bond to *Si (a back bond)"], "about": "Plane-wave PAW DFT on slabs in VASP 6.6.1, with no zero-point terms. A learned potential proposed the structures, r²SCAN+rVV10 converged them, and any other method is a single point on those. Where 17 saddles from the same search were set against experiments, mostly for small molecules on silicon and metals, r²SCAN+rVV10's energy from the gas was off by 0.38 eV on average (70% of their mean size), and too low in 16. Against seven measured activation energies of eliminations from silanes, halodisilanes and germanes in the gas, r²SCAN+rVV10 with zero-point terms was off by 0.18 eV on average (8%), and missed our mark on the changes between like reactions (0.28 eV off, or about 100% of their mean size). On those molecules ωB97M-V (7%) and CCSD(T) (5%) met our marks. The highest step of one atom's removal didn't predict the measured activation energies of eight whole etches of Si and SiO₂, and missed our mark. Three of those, all by halogens or their atoms, had a stage for which no path to a stable product was found, and the other five were off by 0.8 eV on average (about 80%). These checks, and any counts of repeated searches, are from calculations in our DFT code, another code. The quickest 26 of 28 steps that were searched afresh in both codes had the same sort of outcome, though in one a search found only a part of the path. Their r²SCAN+rVV10 barriers and other energies differed by a mean 0.018 eV (under 2%), and by at most 0.05 eV but for two reaction energies (0.13 and 0.28 eV), whose searches probably found different products. The other 2 weren't compared. RPBE has no dispersion term, so can put a state that dispersion binds, as it does a large adsorbed molecule, far too high. The methods' agreement is therefore also counted without it."}], "members": [{"member": "0, (*Si)₂(*SiF)SiF, bond to *SiF (a dimer bond)", "note": "Its own record lists a doubt. Its path was found by leading the etchant in along one line, and a free one may react elsewhere first. Its molecule's second half binds only later, and may well land elsewhere.", "r²SCAN+rVV10": 0.11, "HSE06-D3(BJ)": 0.33, "rev-vdW-DF2": 0.06, "RPBE": 0.71, "ωB97M-V on a cluster": 0.6}, {"member": "1, (*Si)₂SiF₂, bond to *Si (a back bond)", "note": "Its own record lists a doubt. A search for the etchant's first reaction there has a record of its own. Its path was found by leading the etchant in along one line, and a free one may react elsewhere first. Its molecule's second half binds only later, and may well land elsewhere.", "r²SCAN+rVV10": 0.33, "CCSD(T) on a cluster": 0.96, "HSE06-D3(BJ)": 0.65, "rev-vdW-DF2": 0.26, "RPBE": 0.93, "ωB97M-V on a cluster": 1.09}, {"member": "2, (*Si)SiF₃, bond to *Si (a back bond)", "note": "No path was found. A search for the etchant's first reaction there has a record of its own. Earlier steps left its group in a pit, and the value includes the relief of any strain there."}], "agreement": {"margin": 0.03, "all methods but RPBE and ωB97M-V on a cluster and CCSD(T) on a cluster": {"on_each_member's_sign": {"agree": 2, "disagree": 0}, "on_each_pair's_order": {"agree": 1, "disagree": 0}}, "all methods": {"on_each_member's_sign": {"agree": 2, "disagree": 0}, "on_each_pair's_order": {"agree": 1, "disagree": 0}}, "HSE06-D3(BJ) against r²SCAN+rVV10": {"on_each_member's_sign": {"agree": 2, "disagree": 0}, "on_each_pair's_order": {"agree": 1, "disagree": 0}, "mean_difference": 0.27, "mean_absolute_difference_as_percent_of_the_mean_size": 122.7, "mean_absolute_difference_in_changes_between_members_as_percent_of_their_mean_size": 45.5}, "rev-vdW-DF2 against r²SCAN+rVV10": {"on_each_member's_sign": {"agree": 2, "disagree": 0}, "on_each_pair's_order": {"agree": 1, "disagree": 0}, "mean_difference": -0.06, "mean_absolute_difference_as_percent_of_the_mean_size": 27.3, "mean_absolute_difference_in_changes_between_members_as_percent_of_their_mean_size": 9.1}, "RPBE against r²SCAN+rVV10": {"on_each_member's_sign": {"agree": 2, "disagree": 0}, "on_each_pair's_order": {"agree": 1, "disagree": 0}, "mean_difference": 0.6, "mean_absolute_difference_as_percent_of_the_mean_size": 272.7, "mean_absolute_difference_in_changes_between_members_as_percent_of_their_mean_size": 0.0}, "ωB97M-V on a cluster against r²SCAN+rVV10": {"on_each_member's_sign": {"agree": 2, "disagree": 0}, "on_each_pair's_order": {"agree": 1, "disagree": 0}, "mean_difference": 0.625, "mean_absolute_difference_as_percent_of_the_mean_size": 284.1, "mean_absolute_difference_in_changes_between_members_as_percent_of_their_mean_size": 122.7}}}, {"quantity": "the adsorption energy, in eV", "methods_and_checks": ["Plane-wave PAW DFT on slabs in VASP 6.6.1, with no zero-point terms. A learned potential proposed the structures, r²SCAN+rVV10 converged them, and any other method is a single point on those. Where 17 saddles from the same search were set against experiments, mostly for small molecules on silicon and metals, r²SCAN+rVV10's energy from the gas was off by 0.38 eV on average (70% of their mean size), and too low in 16. Against seven measured activation energies of eliminations from silanes, halodisilanes and germanes in the gas, r²SCAN+rVV10 with zero-point terms was off by 0.18 eV on average (8%), and missed our mark on the changes between like reactions (0.28 eV off, or about 100% of their mean size). On those molecules ωB97M-V (7%) and CCSD(T) (5%) met our marks. The highest step of one atom's removal didn't predict the measured activation energies of eight whole etches of Si and SiO₂, and missed our mark. Three of those, all by halogens or their atoms, had a stage for which no path to a stable product was found, and the other five were off by 0.8 eV on average (about 80%). These checks, and any counts of repeated searches, are from calculations in our DFT code, another code. The quickest 26 of 28 steps that were searched afresh in both codes had the same sort of outcome, though in one a search found only a part of the path. Their r²SCAN+rVV10 barriers and other energies differed by a mean 0.018 eV (under 2%), and by at most 0.05 eV but for two reaction energies (0.13 and 0.28 eV), whose searches probably found different products. The other 2 weren't compared. RPBE has no dispersion term, so can put a state that dispersion binds, as it does a large adsorbed molecule, far too high. The methods' agreement is therefore also counted without it. A value “on a cluster” is a hybrid's on the slab, corrected to the named method on a cluster that is cut from it, and so isn't independent of that hybrid's."], "members": [{"member": "0, (*Si)₂(*SiF)SiF, bond to *SiF (a dimer bond)", "note": "Its own record lists a doubt.", "r²SCAN+rVV10": -0.23, "HSE06-D3(BJ)": -0.21, "rev-vdW-DF2": -0.19, "RPBE": 0.18, "ωB97M-V on a cluster": -0.2}, {"member": "1, (*Si)₂SiF₂, bond to *Si (a back bond)", "note": "Its own record lists a doubt. A search for the etchant's first reaction there has a record of its own.", "r²SCAN+rVV10": -0.24, "CCSD(T) on a cluster": -0.21, "HSE06-D3(BJ)": -0.22, "rev-vdW-DF2": -0.21, "RPBE": 0.17, "ωB97M-V on a cluster": -0.22}], "agreement": {"margin": 0.03, "all methods but RPBE and ωB97M-V on a cluster and CCSD(T) on a cluster": {"on_each_member's_sign": {"agree": 2, "disagree": 0}, "on_each_pair's_order": {"agree": 0, "disagree": 0, "too_close_to_tell": 1}}, "all methods": {"on_each_member's_sign": {"agree": 0, "disagree": 2}, "on_each_pair's_order": {"agree": 0, "disagree": 0, "too_close_to_tell": 1}}, "HSE06-D3(BJ) against r²SCAN+rVV10": {"on_each_member's_sign": {"agree": 2, "disagree": 0}, "on_each_pair's_order": {"agree": 0, "disagree": 0, "too_close_to_tell": 1}, "mean_difference": 0.02, "mean_absolute_difference_as_percent_of_the_mean_size": 8.5, "mean_absolute_difference_in_changes_between_members_as_percent_of_their_mean_size": null}, "rev-vdW-DF2 against r²SCAN+rVV10": {"on_each_member's_sign": {"agree": 2, "disagree": 0}, "on_each_pair's_order": {"agree": 0, "disagree": 0, "too_close_to_tell": 1}, "mean_difference": 0.035, "mean_absolute_difference_as_percent_of_the_mean_size": 14.9, "mean_absolute_difference_in_changes_between_members_as_percent_of_their_mean_size": null}, "RPBE against r²SCAN+rVV10": {"on_each_member's_sign": {"agree": 0, "disagree": 2}, "on_each_pair's_order": {"agree": 0, "disagree": 0, "too_close_to_tell": 1}, "mean_difference": 0.41, "mean_absolute_difference_as_percent_of_the_mean_size": 174.5, "mean_absolute_difference_in_changes_between_members_as_percent_of_their_mean_size": null}, "ωB97M-V on a cluster against r²SCAN+rVV10": {"on_each_member's_sign": {"agree": 2, "disagree": 0}, "on_each_pair's_order": {"agree": 0, "disagree": 0, "too_close_to_tell": 1}, "mean_difference": 0.025, "mean_absolute_difference_as_percent_of_the_mean_size": 10.6, "mean_absolute_difference_in_changes_between_members_as_percent_of_their_mean_size": null}}}, {"quantity": "the reaction energy, in eV", "methods_and_checks": [{"for": ["0, (*Si)₂(*SiF)SiF, bond to *SiF (a dimer bond)", "1, (*Si)₂SiF₂, bond to *Si (a back bond)"], "about": "Plane-wave PAW DFT on slabs in VASP 6.6.1, with no zero-point terms. A learned potential proposed the structures, r²SCAN+rVV10 converged them, and any other method is a single point on those. Where 17 saddles from the same search were set against experiments, mostly for small molecules on silicon and metals, r²SCAN+rVV10's energy from the gas was off by 0.38 eV on average (70% of their mean size), and too low in 16. Against seven measured activation energies of eliminations from silanes, halodisilanes and germanes in the gas, r²SCAN+rVV10 with zero-point terms was off by 0.18 eV on average (8%), and missed our mark on the changes between like reactions (0.28 eV off, or about 100% of their mean size). On those molecules ωB97M-V (7%) and CCSD(T) (5%) met our marks. The highest step of one atom's removal didn't predict the measured activation energies of eight whole etches of Si and SiO₂, and missed our mark. Three of those, all by halogens or their atoms, had a stage for which no path to a stable product was found, and the other five were off by 0.8 eV on average (about 80%). These checks, and any counts of repeated searches, are from calculations in our DFT code, another code. The quickest 26 of 28 steps that were searched afresh in both codes had the same sort of outcome, though in one a search found only a part of the path. Their r²SCAN+rVV10 barriers and other energies differed by a mean 0.018 eV (under 2%), and by at most 0.05 eV but for two reaction energies (0.13 and 0.28 eV), whose searches probably found different products. The other 2 weren't compared. RPBE has no dispersion term, so can put a state that dispersion binds, as it does a large adsorbed molecule, far too high. The methods' agreement is therefore also counted without it. A value “on a cluster” is a hybrid's on the slab, corrected to the named method on a cluster that is cut from it, and so isn't independent of that hybrid's."}, {"for": ["2, (*Si)SiF₃, bond to *Si (a back bond)"], "about": "Plane-wave PAW DFT on slabs in VASP 6.6.1, with no zero-point terms. A learned potential proposed the structures, r²SCAN+rVV10 converged them, and any other method is a single point on those. Where 17 saddles from the same search were set against experiments, mostly for small molecules on silicon and metals, r²SCAN+rVV10's energy from the gas was off by 0.38 eV on average (70% of their mean size), and too low in 16. Against seven measured activation energies of eliminations from silanes, halodisilanes and germanes in the gas, r²SCAN+rVV10 with zero-point terms was off by 0.18 eV on average (8%), and missed our mark on the changes between like reactions (0.28 eV off, or about 100% of their mean size). On those molecules ωB97M-V (7%) and CCSD(T) (5%) met our marks. The highest step of one atom's removal didn't predict the measured activation energies of eight whole etches of Si and SiO₂, and missed our mark. Three of those, all by halogens or their atoms, had a stage for which no path to a stable product was found, and the other five were off by 0.8 eV on average (about 80%). These checks, and any counts of repeated searches, are from calculations in our DFT code, another code. The quickest 26 of 28 steps that were searched afresh in both codes had the same sort of outcome, though in one a search found only a part of the path. Their r²SCAN+rVV10 barriers and other energies differed by a mean 0.018 eV (under 2%), and by at most 0.05 eV but for two reaction energies (0.13 and 0.28 eV), whose searches probably found different products. The other 2 weren't compared. RPBE has no dispersion term, so can put a state that dispersion binds, as it does a large adsorbed molecule, far too high. The methods' agreement is therefore also counted without it."}], "members": [{"member": "0, (*Si)₂(*SiF)SiF, bond to *SiF (a dimer bond)", "note": "Its own record lists a doubt.", "r²SCAN+rVV10": -3.81, "HSE06-D3(BJ)": -3.62, "rev-vdW-DF2": -3.41, "RPBE": -2.51, "ωB97M-V on a cluster": -3.76}, {"member": "1, (*Si)₂SiF₂, bond to *Si (a back bond)", "note": "Its own record lists a doubt. A search for the etchant's first reaction there has a record of its own. It's to the lowest product found, which is at another bond or site than the path. The path's own is -2.59 eV in r²SCAN+rVV10.", "r²SCAN+rVV10": -2.88, "HSE06-D3(BJ)": -2.7, "rev-vdW-DF2": -2.57, "RPBE": -1.57}, {"member": "2, (*Si)SiF₃, bond to *Si (a back bond)", "note": "Its own record lists a doubt. A search for the etchant's first reaction there has a record of its own. Earlier steps left its group in a pit, and the value includes the relief of any strain there.", "r²SCAN+rVV10": -3.16, "HSE06-D3(BJ)": -3.08, "rev-vdW-DF2": -2.97, "RPBE": -3.37}], "agreement": {"margin": 0.03, "all methods but RPBE and ωB97M-V on a cluster": {"on_each_member's_sign": {"agree": 3, "disagree": 0}, "on_each_pair's_order": {"agree": 3, "disagree": 0}}, "all methods": {"on_each_member's_sign": {"agree": 3, "disagree": 0}, "on_each_pair's_order": {"agree": 2, "disagree": 1}}, "HSE06-D3(BJ) against r²SCAN+rVV10": {"on_each_member's_sign": {"agree": 3, "disagree": 0}, "on_each_pair's_order": {"agree": 3, "disagree": 0}, "mean_difference": 0.15, "mean_absolute_difference_as_percent_of_the_mean_size": 4.6, "mean_absolute_difference_in_changes_between_members_as_percent_of_their_mean_size": 11.8}, "rev-vdW-DF2 against r²SCAN+rVV10": {"on_each_member's_sign": {"agree": 3, "disagree": 0}, "on_each_pair's_order": {"agree": 3, "disagree": 0}, "mean_difference": 0.3, "mean_absolute_difference_as_percent_of_the_mean_size": 9.1, "mean_absolute_difference_in_changes_between_members_as_percent_of_their_mean_size": 22.6}, "RPBE against r²SCAN+rVV10": {"on_each_member's_sign": {"agree": 3, "disagree": 0}, "on_each_pair's_order": {"agree": 2, "disagree": 1}, "mean_difference": 0.8, "mean_absolute_difference_as_percent_of_the_mean_size": 28.6, "mean_absolute_difference_in_changes_between_members_as_percent_of_their_mean_size": 163.4}}}]}